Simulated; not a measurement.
{"formula": "V3Se2S4", "space_group": "P3m1", "property": "effective masses", "method": {"name": "r²SCAN+rVV10 without spin–orbit coupling or phonons, as the bare bands' conductivity masses, averaged over each edge's carriers at 300 K", "program": "The DFT code and BoltzTraP2 26.3.1", "known_error": "Our tests don't cover masses that fail their checks, or that are from a gap under 0.1 eV."}, "notes": ["Carrier masses, by BoltzTraP2 on the DFT code's bands in r²SCAN+rVV10 without spin–orbit coupling, whose gap is 0.05 eV. They are averaged over the carriers in all of a band edge's valleys at 300 K, with one relaxation time. The figures in these notes are only a guide, and aren't given as values.", "Values are capped at 50 mₑ. A heavier mass is only rough, and the interpolation's noise can make it far too light.", "The remaining notes are on the crystal's structure and ground state.", "r²SCAN+rVV10 can choose the wrong magnetic order, or give one to a crystal that really has none."], "caution": "Some of these results are doubtful; see the notes after them.", "structure": {"cell": {"a": 3.225, "c": 19.118}, "sites": [["V", "1a", 0, 0, 0], ["V", "1a", 0, 0, 0.3548], ["V", "1b", "1/3", "2/3", 0.6716], ["Se", "1b", "1/3", "2/3", 0.0843], ["Se", "1b", "1/3", "2/3", 0.9157], ["S", "1a", 0, 0, 0.5948], ["S", "1a", 0, 0, 0.7485], ["S", "1b", "1/3", "2/3", 0.278], ["S", "1b", "1/3", "2/3", 0.4317]], "relaxed_in": "r²SCAN+rVV10", "starting_structure": "a calculated one from the Alexandria database"}, "values": {"electron_mass_mₑ": null, "hole_mass_mₑ": null}, "ground_state": {"method": "r²SCAN+rVV10", "program": "dft", "energy_above_hull_meV_per_atom": 66, "magnetic_order": "antiferromagnetic", "kind_of_order_is_decided_in_this_method": false}, "notes_on_the_results": {"notes": ["Electrons: 1.43 mₑ in the ab plane and over 9900 along c, with a harmonic mean of 2.15. Their density-of-states mass, with all bands and valleys, is 7.99 mₑ. Two bands of one spin meet at the edge, to within 5 meV.", "Holes: 1.17 mₑ in the ab plane and over 470 along c, with a harmonic mean of 1.75. Their density-of-states mass, with all bands and valleys, is 1.91 mₑ. At the edge's own wavevector, the next band of its spin lies 0.65 eV lower. Among the states within 0.1 eV of the edge, that vertical distance falls to about 0.10 eV.", "The magnetic cell is twice as large as the crystal's primitive cell. That folds the bands, so the next band can be the same one, brought from another wavevector.", "With a gap under 0.1 eV the masses are unsure, since a slight error in the levels could close it, or change a light mass greatly.", "The remaining notes are on the crystal's structure and ground state.", "The magnetic order is undecided, since the lowest states are too close to rank with confidence.", "Calculated moments can open a gap as narrow as this crystal's in one that is really a metal, as r²SCAN's do in TaSe₂, though a real gap may also be wider."]}, "run_times": {"this_property": ["r²SCAN+rVV10 single point with band energies, 6 runs (18 atoms, 450 k-points, spin-polarised): from 50 s (bands at 2 k-points) to 3.7 min (bands at 320 k-points) on 16 vCPUs (Intel Xeon), summing to 14 min.", "BoltzTraP2, band interpolation and Boltzmann transport (18 atoms, 18 bands, 361 irreducible k-points): 7 s on 4 vCPUs (AMD EPYC).", "Together these used 3.8 vCPU-hours."]}}